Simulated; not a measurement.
{"formula": "Ba2CdSbP", "space_group": "P2_1/m", "property": "band gap", "method": {"name": "HSE06, without phonons or spin–orbit coupling, but for the values that name the coupling", "program": "dft", "known_error": "In our tests on 150 semiconductors to which it gave 1 to 4 eV, HSE06 missed the measured gap by 0.3 eV on average, and was up to about 1 eV too narrow in ionic ones."}, "notes": ["HSE06's band edges were sought on its k-mesh, at points where the ground state's bands lie at or near their edges, and where its own levels pointed to a narrower gap. So a place that symmetry doesn't fix is usually taken from those bands, and is only rough.", "The change that spin–orbit coupling makes to the gap is from HSE06 made self-consistent with it.", "In our tests on 16 gaps under 4 eV, HSE06 with the coupling was 0.2 eV narrower than measured on average, and it can be 1 eV narrower in an ionic crystal.", "Coordinates of k are in the reciprocal axes of the conventional cell."], "structure": {"cell": {"a": 8.009, "b": 4.708, "c": 9.767, "beta": 105.83}, "sites": [["Ba", "2e", 0.1748, 0.25, 0.3928], ["Ba", "2e", 0.2285, 0.25, 0.9689], ["Cd", "2e", 0.5189, 0.25, 0.7285], ["Sb", "2e", 0.6855, 0.25, 0.306], ["P", "2e", 0.8377, 0.25, 0.8261]], "relaxed_in": "r²SCAN+rVV10", "starting_structure": "a calculated one from the Alexandria database"}, "values": {"band_gap_eV": 1.03, "gap_type": "indirect", "valence_top_at": "Γ", "conduction_bottom_at": "near k = (0.27, 0.5, −0.18)", "least_direct_gap_eV": 1.09, "least_direct_gap_at": "Γ", "band_gap_with_spin_orbit_eV": 0.98, "least_direct_gap_with_spin_orbit_eV": 1.06}, "ground_state": {"method": "r²SCAN+rVV10", "program": "dft", "energy_above_hull_meV_per_atom": 26, "band_gap_eV": 0.73, "band_gap_with_spin_orbit_eV": 0.69, "magnetic_order": "none"}, "run_times": {"this_property": ["HSE06 single point with band energies, 2 runs (10 atoms): 19 s (12 k-points, bands at 1 k-point) and 42 s (50 k-points, bands at 6 k-points) on 16 vCPUs (Intel Xeon).", "HSE06+SOC single point with band energies (10 atoms, 12 k-points, bands at 1 k-point): 59 s on 16 vCPUs (Intel Xeon).", "Together these used 32 vCPU-minutes."]}}